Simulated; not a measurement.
{"formula": "SrLaNi8B2", "space_group": "P6/mmm", "property": "relaxed structure and formation energy", "method": {"name": "r²SCAN", "program": "dft", "known_error": "On alloys and other crystals with few anions or none in our tests, it missed measured formation enthalpies by 0.05 eV per atom and volumes by 1.5% on average. Its competing phases and elements may have used any of our builds. Put on one zero, their energies agreed within 0.13 meV per atom in nine of ten, but about one magnetic run in fifty ended in another state."}, "notes": ["A learned potential took the relaxation's first steps, and DFT finished it. No distortion of lower symmetry was looked for, except any that an order of spins or orbitals brings, so the crystal may be unstable against one.", "The hull is built from a list of measured and predicted phases of these elements, in the same method. Most of those were relaxed by a learned potential and then loosely by DFT, which in a few left the potential's cell as it was.", "In our tests the cohesive energies of 22 transition metals missed by 0.4 eV per atom on average, and a compound carries its elements' errors in proportion.", "The states at the Fermi level are averaged over about 0.1 eV.", "A label such as Ni1 counts that element's sites, in the structure's order.", "Our list of phases has no other structure of this formula, so none was compared."], "structure": {"cell": {"a": 5.087, "c": 6.849}, "sites": [["Sr", "1a", 0, 0, 0], ["La", "1b", 0, 0, 0.5], ["Ni", "2d", "1/3", "2/3", 0.5], ["Ni", "6i", 0.5, 0, 0.2039], ["B", "2c", "1/3", "2/3", 0]], "relaxed_in": "r²SCAN", "before_relaxation": {"source": "a calculated one, made by putting other elements into a structure from the Materials Project or the Crystallography Open Database and relaxing it with the learned potential PET-OMat", "space_group": "P6/mmm", "cell": {"a": 5.114, "c": 6.895}, "sites": [["Sr", "1a", 0, 0, 0], ["La", "1b", 0, 0, 0.5], ["Ni", "2d", "1/3", "2/3", 0.5], ["Ni", "6i", 0.5, 0, 0.2042], ["B", "2c", "1/3", "2/3", 0]]}}, "values": {"formation_energy_eV_per_atom": -0.296, "energy_above_hull_meV_per_atom": 1, "cohesive_energy_eV_per_atom": 4.91, "band_gap_eV": 0.0, "states_at_fermi_level_per_eV_per_atom": 0.31, "unenhanced_sommerfeld_coefficient_mJ_per_K2_per_mol_of_atoms": 0.74, "density_g_per_cm3": 7.76, "volume_Å3_per_atom": 12.79, "magnetic_order": "none", "dimensions_of_bonding": 3, "is_polar": false, "nearest_neighbours_Å": {"Ni–B": 2.03, "Ni–Ni": 2.5, "Sr–Ni": 2.9, "La–Ni": 2.94}, "neighbours": {"Sr": "12 Ni at 2.90 Å, 6 B at 2.94 Å and 2 La at 3.42 Å", "La": "18 Ni (6 at 2.94 and 12 at 3.25 Å) and 2 Sr at 3.42 Å", "Ni1": "9 Ni (6 at 2.50 and 3 at 2.94 Å) and 3 La at 2.94 Å", "Ni2": "2 B at 2.03 Å (93° apart), 7 Ni (2 at 2.50, 4 at 2.54 and 1 at 2.79 Å), 2 Sr at 2.90 Å and 2 La at 3.25 Å", "B": "6 Ni at 2.03 Å and 3 Sr at 2.94 Å [BNi₆Sr₃ tricapped trigonal prism]"}, "lowest_mixture_of_other_formulas": [{"formula": "LaNi12B6", "space_group": "Cmc2_1", "share_of_atoms": 0.528, "formation_energy_eV_per_atom": -0.407, "structure_is_from": "the Materials Project"}, {"formula": "LaNi5", "space_group": "P6/mmm", "share_of_atoms": 0.333, "formation_energy_eV_per_atom": -0.235, "structure_is_from": "the Materials Project"}, {"formula": "Sr2Ni3", "space_group": "P-3m1", "share_of_atoms": 0.093, "formation_energy_eV_per_atom": -0.048, "structure_is_from": "OQMD"}, {"formula": "Sr", "share_of_atoms": 0.046}], "energy_above_that_mixture_meV_per_atom": 1}, "notes_on_the_results": {"notes": ["The formation energy is relative to fcc Sr (ferromagnetic in r²SCAN, unlike the real metal; the moments lower that metal by about 8 meV per Sr atom), double hcp La, ferromagnetic fcc Ni and α-rhombohedral B.", "No lower state came from starting with parallel or opposed spins."]}, "run_times": {"relaxation_and_ground_state": ["The learned potential PET-OMat, first guess at the structure, which DFT may not use (12 atoms): 11 s on 4 vCPUs (AMD EPYC).", "r²SCAN single point, 9 runs (12 atoms): from 8 s (245 k-points, light settings) to 23 s (245 k-points, spin-polarised, light settings) on 4 vCPUs (AMD EPYC), summing to 2.1 min.", "r²SCAN single point, 4 runs (24 atoms, spin-polarised, light settings): from 6 s (147 k-points) to 25 s (120 k-points) on 16 vCPUs (AMD EPYC), summing to 64 s.", "r²SCAN relaxation (12 atoms, 384 k-points, 6 steps): 12 s on 16 vCPUs (AMD EPYC).", "r²SCAN single point with band energies (12 atoms, 384 k-points, bands at 146 k-points): 13 s on 16 vCPUs (Intel Xeon).", "Together these used 33 vCPU-minutes."]}}